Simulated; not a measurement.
{"formula": "K2SnCl6", "space_group": "P4/mnc", "property": "relaxed structure and formation energy", "method": {"name": "r²SCAN+rVV10", "program": "dft", "known_error": "On compounds with a large volume per atom in our tests, it missed measured formation enthalpies by 0.06 eV per atom and volumes by 1.7% on average. Its competing phases and elements may have used one too. Put on one zero, their energies agreed within 0.13 meV per atom in nine of ten, but about one magnetic run in fifty ended in another state."}, "notes": ["The values with spin–orbit coupling rest on a further run, with no atom moved. All the others leave it out.", "The hull is built from a list of measured and predicted phases of these elements, in the same method. Most of those were relaxed by a learned potential and then loosely by DFT, which in a few left the potential's cell as it was.", "A label such as Cl1 counts that element's sites, in the structure's order.", "The formation energy is relative to bcc K, grey Sn and Cl₂ molecules.", "The gap of a halide in r²SCAN+rVV10 is typically 25 to 35% too narrow, by our tests."], "structure": {"cell": {"a": 6.876, "c": 10.22}, "sites": [["K", "4d", 0, 0.5, 0.25], ["Sn", "2a", 0, 0, 0], ["Cl", "4e", 0, 0, 0.24], ["Cl", "8h", 0.2028, 0.2907, 0]], "relaxed_in": "r²SCAN+rVV10", "before_relaxation": {"source": "a measured one from the Crystallography Open Database", "space_group": "P4/mnc", "cell": {"a": 7.058, "c": 9.978}, "sites": [["K", "4d", 0, 0.5, 0.25], ["Sn", "2a", 0, 0, 0], ["Cl", "4e", 0, 0, 0.2523], ["Cl", "8h", 0.2217, 0.2511, 0]]}}, "values": {"formation_energy_eV_per_atom": -1.793, "energy_above_hull_meV_per_atom": 0, "cohesive_energy_eV_per_atom": 3.26, "band_gap_eV": 3.16, "gap_is_direct": true, "least_direct_gap_eV": 3.16, "density_g_per_cm3": 2.82, "volume_Å3_per_atom": 26.84, "magnetic_order": "none", "formation_energy_with_spin_orbit_eV_per_atom": -1.791, "band_gap_with_spin_orbit_eV": 3.15, "least_direct_gap_with_spin_orbit_eV": 3.15, "dimensions_of_bonding": 3, "is_polar": false, "nearest_neighbours_Å": {"Sn–Cl": 2.44, "K–Cl": 3.25}, "neighbours": {"K": "12 Cl (4 at 3.25, 4 at 3.44 and 4 at 3.83 Å) [distorted KCl₁₂ cuboctahedron]", "Sn": "6 Cl (4 at 2.44 and 2 at 2.45 Å) [SnCl₆ octahedron]", "Cl1": "1 Sn at 2.45 Å and 4 K at 3.44 Å", "Cl2": "1 Sn at 2.44 Å and 4 K (2 at 3.25 and 2 at 3.83 Å)"}, "lowest_mixture_of_other_formulas": [{"formula": "SnCl4", "space_group": "P2_1/c", "share_of_atoms": 0.556, "formation_energy_eV_per_atom": -1.183, "structure_is_from": "the Materials Project"}, {"formula": "KCl", "space_group": "Fm-3m", "share_of_atoms": 0.444, "formation_energy_eV_per_atom": -2.288, "structure_is_from": "the Materials Project"}], "energy_above_that_mixture_meV_per_atom": -119}, "measured": ["Measured at an unlisted temperature: a = 7.058 Å and c = 9.978 Å (Boysen and Hewat, Acta Crystallographica B 34, 1412, 1978; COD 2106487). The relaxed volume is 2.8% smaller. In the measured cell, the relaxed fractional coordinates put the farthest atom 0.31 Å from its measured place.", "Measured on K2SnCl6 (cubic, Fm-3m): density 2.71 g/cm³.", "Measured on K2SnCl6 (Fm-3m): density 2.687 g/cm³ (specific gravity).", "Measured on K2SnCl6 (Fm-3m): formation enthalpy -1.748 eV/atom (single crystal, 298 K).", "Measured on K2SnCl6 (Fm-3m): formation enthalpy -1518 kJ/mol (single crystal, 298 K).", "Measured on K2SnCl6 (Fm-3m): formation enthalpy -1477 kJ/mol (298 K).", "Measured: volume 27.61 Å³/atom (diffraction)."], "notes_on_the_results": {"notes": ["DFT reaches this structure both by itself and after a learned potential has taken the relaxation's first steps. No distortion of lower symmetry was looked for, except any that an order of spins or orbitals brings, so the crystal may be unstable against one.", "Another structure of this formula, one from the Materials Project in space group P2_1/c, lies 1 meV per atom below the crystal, which counts as a tie, and its volume is about 2% larger.", "The relaxed crystal is itself among the listed phases, one from the Materials Project, and the Materials Project or the COD lists a sample in its space group.", "No moments survive from a start with parallel spins.", "The band gap is direct, at Γ."]}, "run_times": {"relaxation_and_ground_state": ["The learned potential PET-MAD, first guess at the structure, which DFT may not use (18 atoms): 16 s on 4 vCPUs (AMD EPYC).", "r²SCAN+rVV10 single point, 4 runs (18 atoms): from 13 s (18 k-points) to 21 s (96 k-points) on 4 vCPUs (AMD EPYC), summing to 70 s.", "r²SCAN+rVV10 relaxation (18 atoms, 36 k-points, 6 steps): 17 s on 16 vCPUs (AMD EPYC).", "r²SCAN+rVV10 relaxation (18 atoms, 18 k-points, 5 steps): 22 s on 4 vCPUs (AMD EPYC).", "r²SCAN+rVV10 single point with band energies (18 atoms, 36 k-points, bands at 33 k-points): 8 s on 16 vCPUs (AMD EPYC).", "r²SCAN+rVV10 single point with band energies (18 atoms, 36 k-points, bands at 3 k-points): 13 s on 4 vCPUs (AMD EPYC).", "r²SCAN+rVV10+SOC single point with band energies (18 atoms, 18 k-points, bands at 10 k-points): 16 s on 16 vCPUs (AMD EPYC).", "Together these used 19 vCPU-minutes."]}}